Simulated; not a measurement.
{"material": "Pd(111) on MoO₂(010) (tugarinovite structure)", "family": "metal films on metallic oxides", "design": {"metal": "Pd(111)", "substrate": "MoO2(010)"}, "interface": "Pd(111) on MoO₂(010) (tugarinovite structure)", "metal_structure": "fcc", "model": "A clean film on a clean face, at 0 K. It is strained to a common cell with at least six of its atoms to a layer, and never to a smaller one or a multiple of that, even where the two lattices match, so it usually meets the face at many different sites. The work of adhesion is the work to part them, or twice the metal's surface energy if that is less. The contact angle follows from it by the Young–Dupré equation.", "method": "r²SCAN+rVV10 with PAW at 450 eV, in the DFT code. The learned potential PET-MAD searched for the face's reconstruction and the film's placing, and DFT relaxed the lowest that it found, with the ceramic's lower half held and the film's outer layers rigid. There is no dipole correction. Each material's crystal and surface energy, and an insulator's band edges, were calculated once beforehand, and aren't among this design's timed runs.", "check_against_measurements": {"summary": "No measurement of wetting was found for these crystals, so the values are unchecked. On insulating oxides and halides, the same method's changes were 0.73 J/m² off, against 0.84 for predicting none.", "properties": {}}, "known_limit": "The work to part is the strained film's, while the metal's surface energy is the unstrained one. The contact angle, the cap on the work of adhesion and any interface energy therefore mix the two, and may be biased where the strain changes the film's area by over 5%, as it does in this cell. The size of that bias wasn't calculated. There is no Hubbard U, and no spin unless the metal is a magnet, so the oxide's metal ions at the cut face may be poorly described.", "work_of_adhesion_J_per_m2": 1.39, "work_to_part_J_per_m2": 1.39, "work_to_part_before_sides_relax_J_per_m2": 2.6, "work_to_part_by_PET_MAD_J_per_m2": 0.56, "given_back_as_sides_relax_J_per_m2": {"film": 0.17, "ceramic": 1.05}, "contact_angle_degrees": 105, "metal_surface_energy_J_per_m2": 1.89, "ceramic_surface_energy_mean_of_both_faces_J_per_m2": 2.05, "first_layer_above_highest_ceramic_atom_angstrom": 1.71, "first_layer_to_nearest_ceramic_atom": {"Pd–O": {"least_angstrom": 2.04, "mean_angstrom": 2.4, "film_atoms": 13, "film_atoms_near_the_least": 8, "near_means_within_angstrom": 0.35}, "Pd–Mo": {"least_angstrom": 2.53, "mean_angstrom": 2.94, "film_atoms": 13, "film_atoms_near_the_least": 8, "near_means_within_angstrom": 0.35}}, "in_the_top_angstrom_of_a_cell_of_the_bare_face": "2 O", "area_angstrom2": 80.6, "film_principal_strains": [-0.0173, -0.0383], "angle_as_laid_between_film_shortest_in_plane_bond_and_face_shortest_repeat_degrees": 16.1, "k_mesh": [3, 3, 1], "crystals": ["MoO₂ is indexed in P21/c, with a = 5.522 Å, b = 4.864 Å, c = 5.625 Å, β = 120.2°, as DFT relaxed it. It started from the Materials Project's entry mp-559140, which PET-MAD relaxed first."], "structure_relaxed_by_PET_MAD": {"cell_angstrom": [[-0.076, -9.549, 0.0], [8.4, -4.774, 0.0], [0.0, 0.0, 29.178]], "elements": ["O", "O", "O", "O", "O", "O", "Mo", "Mo", "Mo", "Mo", "Mo", "Mo", "O", "O", "O", "O", "O", "O", "O", "O", "O", "O", "O", "O", "Mo", "Mo", "Mo", "Mo", "Mo", "Mo", "O", "O", "O", "O", "O", "O", "O", "O", "O", "O", "O", "O", "Mo", "Mo", "Mo", "Mo", "Mo", "Mo", "O", "O", "O", "O", "O", "O", "O", "O", "O", "O", "O", "O", "Mo", "Mo", "Mo", "Mo", "Mo", "Mo", "O", "O", "O", "O", "O", "O", "Pd", "Pd", "Pd", "Pd", "Pd", "Pd", "Pd", "Pd", "Pd", "Pd", "Pd", "Pd", "Pd", "Pd", "Pd", "Pd", "Pd", "Pd", "Pd", "Pd", "Pd", "Pd", "Pd", "Pd", "Pd", "Pd", "Pd", "Pd", "Pd", "Pd", "Pd", "Pd", "Pd", "Pd", "Pd", "Pd", "Pd", "Pd", "Pd", "Pd", "Pd", "Pd", "Pd", "Pd", "Pd", "Pd", "Pd", "Pd", "Pd", "Pd", "Pd", "Pd"], "positions_angstrom": [[4.262, -11.894, 5.5], [1.488, -7.12, 5.5], [7.113, -7.12, 5.5], [4.842, -9.082, 5.949], [2.067, -4.307, 5.949], [7.616, -13.856, 5.949], [0.717, -8.257, 6.766], [6.342, -8.257, 6.766], [3.568, -3.482, 6.766], [4.694, -10.72, 6.934], [1.92, -5.946, 6.934], [7.545, -5.946, 6.934], [0.892, -0.58, 7.657], [6.441, -10.129, 7.657], [3.667, -5.354, 7.657], [2.376, -7.668, 7.828], [8.002, -7.668, 7.828], [5.151, -12.443, 7.828], [2.436, -2.933, 8.226], [7.986, -12.482, 8.226], [5.211, -7.707, 8.226], [3.534, -10.074, 8.269], [0.76, -5.299, 8.269], [6.385, -5.299, 8.269], [1.974, -1.298, 9.26], [7.523, -10.847, 9.26], [4.749, -6.073, 9.26], [3.581, -8.239, 9.29], [0.807, -3.465, 9.29], [6.356, -13.014, 9.29], [1.909, -9.022, 10.223], [7.534, -9.022, 10.223], [4.76, -4.247, 10.223], [3.154, -6.62, 10.324], [0.379, -1.846, 10.324], [5.928, -11.395, 10.324], [3.177, -1.844, 10.684], [0.338, -6.615, 10.685], [5.954, -6.623, 10.666], [4.713, -9.028, 10.743], [1.947, -4.239, 10.767], [7.492, -13.794, 10.755], [0.805, -8.258, 11.678], [6.403, -8.271, 11.669], [3.63, -3.483, 11.698], [4.693, -10.836, 11.765], [1.929, -6.064, 11.785], [7.535, -6.063, 11.75], [0.878, -0.578, 12.577], [6.455, -10.123, 12.59], [3.674, -5.338, 12.619], [2.43, -7.741, 12.684], [8.058, -7.744, 12.654], [5.17, -12.491, 12.741], [2.442, -2.946, 13.225], [8.014, -12.515, 13.193], [5.189, -7.748, 13.154], [3.608, -10.093, 13.298], [0.88, -5.31, 13.309], [6.484, -5.332, 13.277], [1.908, -1.228, 14.099], [7.496, -10.81, 14.102], [4.713, -6.078, 14.107], [3.563, -8.274, 14.312], [0.746, -3.398, 14.205], [6.36, -13.002, 14.195], [1.758, -8.973, 14.864], [7.43, -8.962, 14.902], [4.786, -4.324, 14.996], [2.972, -6.487, 14.921], [0.1, -1.66, 14.829], [5.819, -11.214, 14.95], [3.146, -16.836, 16.882], [3.712, -19.418, 16.648], [4.354, -12.459, 16.912], [6.218, -20.167, 16.904], [5.102, -15.024, 16.809], [7.03, -13.193, 16.683], [0.425, -16.107, 16.658], [5.611, -17.562, 16.062], [7.654, -15.767, 16.738], [1.219, -9.093, 16.856], [8.217, -18.344, 16.844], [1.856, -11.729, 16.684], [2.401, -14.29, 16.799], [1.586, -17.218, 19.141], [2.288, -10.258, 19.089], [2.884, -12.833, 19.134], [4.844, -10.991, 19.152], [3.559, -15.385, 19.157], [5.529, -13.565, 19.148], [7.398, -21.278, 19.109], [4.184, -17.966, 19.044], [6.14, -16.146, 18.994], [8.108, -14.296, 19.087], [6.73, -18.7, 19.103], [0.316, -12.098, 19.106], [0.934, -14.667, 19.101], [0.161, -8.042, 21.432], [0.79, -10.613, 21.432], [1.418, -13.184, 21.432], [3.38, -11.348, 21.432], [2.047, -15.755, 21.432], [4.009, -13.919, 21.432], [5.971, -12.082, 21.432], [2.676, -18.326, 21.432], [4.638, -16.49, 21.432], [6.599, -14.653, 21.432], [5.266, -19.06, 21.432], [7.228, -17.224, 21.432], [7.856, -19.795, 21.432], [3.12, -16.857, 23.678], [3.749, -19.428, 23.678], [4.453, -12.45, 23.678], [6.339, -20.162, 23.678], [5.082, -15.02, 23.678], [7.044, -13.184, 23.678], [0.53, -16.122, 23.678], [5.71, -17.591, 23.678], [7.672, -15.755, 23.678], [1.234, -9.144, 23.678], [8.301, -18.326, 23.678], [1.863, -11.715, 23.678], [2.492, -14.286, 23.678]]}, "structure_relaxed_by_DFT": {"cell_angstrom": [[-0.076, -9.549, 0.0], [8.4, -4.774, 0.0], [0.0, 0.0, 29.178]], "elements": ["O", "O", "O", "O", "O", "O", "Mo", "Mo", "Mo", "Mo", "Mo", "Mo", "O", "O", "O", "O", "O", "O", "O", "O", "O", "O", "O", "O", "Mo", "Mo", "Mo", "Mo", "Mo", "Mo", "O", "O", "O", "O", "O", "O", "O", "O", "O", "O", "O", "O", "Mo", "Mo", "Mo", "Mo", "Mo", "Mo", "O", "O", "O", "O", "O", "O", "O", "O", "O", "O", "O", "O", "Mo", "Mo", "Mo", "Mo", "Mo", "Mo", "O", "O", "O", "O", "O", "O", "Pd", "Pd", "Pd", "Pd", "Pd", "Pd", "Pd", "Pd", "Pd", "Pd", "Pd", "Pd", "Pd", "Pd", "Pd", "Pd", "Pd", "Pd", "Pd", "Pd", "Pd", "Pd", "Pd", "Pd", "Pd", "Pd", "Pd", "Pd", "Pd", "Pd", "Pd", "Pd", "Pd", "Pd", "Pd", "Pd", "Pd", "Pd", "Pd", "Pd", "Pd", "Pd", "Pd", "Pd", "Pd", "Pd", "Pd", "Pd", "Pd", "Pd", "Pd", "Pd"], "positions_angstrom": [[4.262, -11.894, 5.5], [1.488, -7.12, 5.5], [7.113, -7.12, 5.5], [4.842, -9.082, 5.949], [2.067, -4.307, 5.949], [7.616, -13.856, 5.949], [0.717, -8.257, 6.766], [6.342, -8.257, 6.766], [3.568, -3.482, 6.766], [4.694, -10.72, 6.934], [1.92, -5.946, 6.934], [7.545, -5.946, 6.934], [0.892, -0.58, 7.657], [6.441, -10.129, 7.657], [3.667, -5.354, 7.657], [2.376, -7.668, 7.828], [8.002, -7.668, 7.828], [5.151, -12.443, 7.828], [2.436, -2.933, 8.226], [7.986, -12.482, 8.226], [5.211, -7.707, 8.226], [3.534, -10.074, 8.269], [0.76, -5.299, 8.269], [6.385, -5.299, 8.269], [1.974, -1.298, 9.26], [7.523, -10.847, 9.26], [4.749, -6.073, 9.26], [3.581, -8.239, 9.29], [0.807, -3.465, 9.29], [6.356, -13.014, 9.29], [1.909, -9.022, 10.223], [7.534, -9.022, 10.223], [4.76, -4.247, 10.223], [3.154, -6.62, 10.324], [0.379, -1.846, 10.324], [5.928, -11.395, 10.324], [3.176, -1.831, 10.693], [0.329, -6.612, 10.684], [5.949, -6.619, 10.683], [4.704, -9.014, 10.739], [1.932, -4.233, 10.75], [7.481, -13.79, 10.742], [0.794, -8.258, 11.679], [6.403, -8.266, 11.681], [3.627, -3.466, 11.699], [4.704, -10.831, 11.766], [1.926, -6.066, 11.761], [7.548, -6.069, 11.752], [0.885, -0.564, 12.557], [6.45, -10.089, 12.58], [3.658, -5.318, 12.578], [2.445, -7.763, 12.653], [8.088, -7.776, 12.624], [5.193, -12.514, 12.706], [2.463, -2.952, 13.219], [8.029, -12.51, 13.17], [5.213, -7.745, 13.172], [3.606, -10.103, 13.26], [0.874, -5.323, 13.258], [6.463, -5.329, 13.245], [1.917, -1.225, 14.082], [7.529, -10.823, 14.094], [4.696, -6.043, 14.04], [3.577, -8.273, 14.278], [0.777, -3.406, 14.207], [6.397, -12.993, 14.198], [1.721, -8.962, 14.798], [7.429, -8.947, 14.86], [4.749, -4.306, 14.933], [2.946, -6.489, 14.839], [0.059, -1.649, 14.742], [5.795, -11.206, 14.885], [3.077, -16.809, 16.799], [3.654, -19.412, 16.559], [4.302, -12.456, 16.83], [6.164, -20.191, 16.83], [5.06, -15.015, 16.709], [6.984, -13.202, 16.648], [0.367, -16.09, 16.449], [5.562, -17.575, 16.093], [7.651, -15.763, 16.633], [1.183, -9.066, 16.772], [8.14, -18.346, 16.764], [1.795, -11.702, 16.63], [2.335, -14.268, 16.66], [1.549, -17.203, 19.043], [2.259, -10.247, 19.012], [2.856, -12.827, 19.042], [4.813, -10.983, 19.062], [3.516, -15.366, 19.051], [5.491, -13.558, 19.057], [7.371, -21.268, 19.022], [4.152, -17.951, 18.952], [6.104, -16.14, 18.887], [8.072, -14.294, 19.001], [6.7, -18.689, 19.02], [0.29, -12.09, 19.022], [0.903, -14.661, 18.984], [0.148, -8.04, 21.329], [0.777, -10.611, 21.329], [1.406, -13.182, 21.329], [3.367, -11.345, 21.329], [2.034, -15.752, 21.329], [3.996, -13.916, 21.329], [5.958, -12.08, 21.329], [2.663, -18.323, 21.329], [4.625, -16.487, 21.329], [6.586, -14.651, 21.329], [5.253, -19.058, 21.329], [7.215, -17.222, 21.329], [7.844, -19.792, 21.329], [3.107, -16.854, 23.576], [3.736, -19.425, 23.576], [4.44, -12.447, 23.576], [6.326, -20.16, 23.576], [5.069, -15.018, 23.576], [7.031, -13.182, 23.576], [0.517, -16.12, 23.576], [5.698, -17.589, 23.576], [7.659, -15.752, 23.576], [1.221, -9.142, 23.576], [8.288, -18.323, 23.576], [1.85, -11.712, 23.576], [2.479, -14.283, 23.576]]}, "run_times": ["search of a film's placings with PET-MAD (124 atoms): 229 s on 16 vCPUs (AMD EPYC).", "r²SCAN+rVV10 relaxation of a slab, 6 runs (52 to 124 atoms): 43 to 654 s each on 16 vCPUs (AMD EPYC)."]}